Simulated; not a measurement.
{"formula": "Y2ScAuN", "space_group": "P4/mmm", "property": "orbital make-up of the electronic states", "method": {"name": "r²SCAN, with Löwdin's projections of the states", "program": "our DFT code", "known_error": "In our tests on 61 crystals, our DFT code and VASP agreed within 0.05 eV on a centre and 1 point on a share nine times in ten, but another choice of orbitals often changes a share by 10 to 60% of itself, and typically moves a centre by 0.1 eV, or by 0.3 for an early metal's d and 0.7 for a metal's p."}, "notes": ["Our DFT code projects the states on free atoms' orbitals, made orthogonal by Löwdin's method, and our own script averages over energy, so counts and shares are approximate.", "A shell's centre is the mean energy of the middle 80% of its filled states, over all its element's atoms, and its marks are the means around their 10% and 90% points. Its count includes its share of the bonds, so a formally empty shell has one too.", "What a shell has below the lowest energy that is counted, as in the 2s bands of N, O and F, is left out, so its count can be short.", "Energies are from the Fermi level, and states are counted down to −12 eV. A shell may have gaps between its marks, so its centre is a mean and needn't be a level. Weight in a distant band can pull a mark far out, and the centre too.", "Densities of states are of both spins, and are converged to about 5%, except beside narrow peaks and in dips. Those at the Fermi level are averaged over about 0.1 eV, so beside a steep edge they take in its tail.", "The rest of the states lies in shells that aren't named, such as most elements' outer s, or in no orbital, as between the atoms. Most metals' empty p shells aren't projected on, so their neighbours' counts and shares take in part of that weight.", "The d shells of Y and Sc are wide enough to take in part of the neighbours' states, so their weight in the filled states and at the Fermi level can be too high.", "These states are calculated without spin–orbit coupling, which would split Au 5d."], "structure": {"cell": {"a": 4.829, "c": 4.261}, "sites": [["Y", "2e", 0, 0.5, 0.5], ["Sc", "1a", 0, 0, 0], ["Au", "1c", 0.5, 0.5, 0], ["N", "1b", 0, 0, 0.5]], "relaxed_in": "r²SCAN", "starting_structure": "a calculated one from the Alexandria database"}, "values": {"filled_shells": {"Y 4d": {"electrons_per_atom": 2.0, "centre_eV": -2.35, "lower_mark_eV": -5.1, "upper_mark_eV": -0.4}, "Sc 3d": {"electrons_per_atom": 1.6, "centre_eV": -2.32, "lower_mark_eV": -5.0, "upper_mark_eV": -0.4}, "Au 5d": {"electrons_per_atom": 9.5, "centre_eV": -4.63, "lower_mark_eV": -4.9, "upper_mark_eV": -4.2}, "N 2p": {"electrons_per_atom": 4.2, "centre_eV": -4.17, "lower_mark_eV": -5.4, "upper_mark_eV": -3.2}}, "states_at_the_fermi_level_per_eV_per_atom": 0.44, "mean_states_per_eV_per_atom_in_ranges_from_the_fermi_level": {"−1.5 to 0 eV": 0.54, "−0.3 to 0 eV": 0.34, "0 to 0.3 eV": 0.8, "0 to 1.5 eV": 0.7}, "shares_at_the_fermi_level_percent": {"Y 4d": 51, "Sc 3d": 27, "Au 5d": 4, "N 2p": 1, "the rest": 17}, "states_at_the_fermi_level_per_eV_per_atom_of_its_element": {"Y 4d": 0.56, "Sc 3d": 0.6, "Au 5d": 0.086, "N 2p": 0.013}}, "ground_state": {"method": "r²SCAN", "program": "our DFT code", "energy_above_hull_meV_per_atom": 100, "magnetic_order": "none"}, "notes_on_the_results": {"notes": ["Within 1.5 eV of the Fermi level the density of states, per eV and atom and averaged over about 0.1 eV, is highest (1.08) at +0.90 eV. It stays above half of that from +0.63 to +1.28 eV. Within 1.5 eV of the Fermi level it is lowest (0.33) at −0.15 eV."]}, "run_times": {"this_property": ["Our DFT code, r²SCAN single point with density of states (5 atoms, 8×8×8 k-mesh, 3,136-point k-mesh for the density of states): 21 s on 4 vCPUs (AMD EPYC)."]}}